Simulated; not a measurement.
{"material": "β-Al₁.₅In₀.₅O₃/β-Al₁.₂₅In₀.₅Ga₀.₂₅O₃ on β-Al₁.₂₅In₀.₅Ga₀.₂₅O₃(−201)", "family": "junctions of β-Ga₂O₃'s alloys", "design": {"substrate": "beta-Al1.25In0.5Ga0.25O3", "face": "-201", "first": "beta-Al1.5In0.5O3", "second": "beta-Al1.25In0.5Ga0.25O3"}, "junction": "β-Al₁.₅In₀.₅O₃/β-Al₁.₂₅In₀.₅Ga₀.₂₅O₃ on β-Al₁.₂₅In₀.₅Ga₀.₂₅O₃(−201)", "structure": "β-gallia", "substrate": "β-Al₁.₂₅In₀.₅Ga₀.₂₅O₃", "face": "(−201)", "method": {"program": "dft", "version": "0.2.0 for most permittivities and relaxations of superlattices", "settings": "PAW at 520 eV. Each layer is relaxed in r²SCAN as a strained bulk crystal. Its band edges are those of a dielectric-dependent hybrid, which is PBE0 with its share of exact exchange set once to the inverse of the layer's electronic permittivity in r²SCAN. r²SCAN adds the shifts from a finer k-mesh and from spin–orbit coupling. The potentials at the atoms of an r²SCAN superlattice line up the two layers, whose middles are held while the interfaces relax, and the barriers are the mean of its two interfaces'."}, "check_against_measurements": {"summary": "The barrier for electrons was compared with 10 measured junctions of β-(Al,Ga)₂O₃ on β-Ga₂O₃ (Bhuiyan et al., 2020, 2021 and 2023; Wakabayashi et al., 2018), each a valence offset from photoemission plus measured gaps, with up to 52% Al, which was rounded to eighths. Its mean error was 0.07 eV in a value and 0.12 eV in a change between two junctions, but nine of the ten come from one laboratory and are uncertain by 0.15 to 0.2 eV, and four are on (100), which isn't offered here since its calculated value depends by up to 0.2 eV on where the alloy's cell is cut. The barrier for holes, on which the type of alignment rests, failed its check, and the face's effect, alloys with In or more Al, other substrates and the gaps are unchecked.", "properties": {"barrier for electrons": {"bar": "met", "least_change_taken_as_resolved": "0.2 eV"}}, "failed": {"barrier for holes": "an error in a change of 0.133 eV, against a bar of 0.06 and 0.125 for predicting no change"}}, "warnings": "An alloy is one small ordered cell, the interfaces are undoped, and the atoms don't vibrate. Whether a layer could be grown, or would relax its strain, separate or take another structure, is untested.", "definitions": "The barrier for electrons is the second layer's conduction edge less the first's, and that for holes is the first's valence edge less the second's. Of the four methods, the last is the result, and the only one that the check against measurements speaks of. The substrate only sets the lattice in the plane. Strain is positive under tension, against a lattice that in an alloy is interpolated linearly between calculated ones.", "barriers_from_the_first_layer_into_the_second_eV": {"r²SCAN": {"electrons": -0.342, "holes": -0.068}, "HSE06": {"electrons": -0.317, "holes": -0.078}, "dielectric-dependent hybrid": {"electrons": -0.356, "holes": -0.149}, "that hybrid with spin–orbit coupling": {"electrons": -0.357, "holes": -0.149}}, "calculated_alignment": "straddling (type I)", "layers": [{"material": "β-Al₁.₅In₀.₅O₃", "is_an_ordered_model_of_an_alloy": true, "strains_along_the_cell_vectors_in_the_plane_percent": [0.47, 0.56], "principal_strains_in_the_plane_percent": [0.47, 0.56], "strain_along_the_growth_percent": -0.1, "mean_bonds_A": {"In–O": 2.142, "Al–O": 1.972, "Al–O in tetrahedra": 1.776}, "electronic_permittivity_r2scan": 3.22, "share_of_exact_exchange": 0.311, "orbitals_of_the_edges_r2scan": {"valence": {"O 2p": 0.969, "Al 3p": 0.02}, "conduction": {"O 2s": 0.282, "O 2p": 0.091, "In 5s": 0.321, "In 5p": 0.02, "Al 3s": 0.277, "Al 3p": 0.008}}, "gap_eV": {"r²SCAN": 3.677, "HSE06": 4.736, "dielectric-dependent hybrid": 6.093, "that hybrid with spin–orbit coupling": 6.095}, "structure_before_relaxing_A": {"symbols": ["O", "O", "O", "O", "O", "O", "O", "O", "O", "O", "O", "O", "In", "Al", "In", "Al", "Al", "Al", "Al", "Al"], "cell": [[14.910985, 0.0, 0.0], [0.0, 3.052, 0.0], [3.403226, 0.0, 4.63998]], "positions": [[3.3181, 0.0, 1.006876], [10.773593, 1.526, 1.006876], [13.199382, 0.0, 1.020796], [5.74389, 1.526, 1.020796], [8.297703, 0.0, 1.229595], [15.753196, 1.526, 1.229595], [10.016507, 0.0, 3.410385], [2.561015, 1.526, 3.410385], [5.114828, 0.0, 3.619184], [12.570321, 1.526, 3.619184], [14.99611, 0.0, 3.633104], [7.540618, 1.526, 3.633104], [5.090154, 0.0, 0.02784], [12.545647, 1.526, 0.02784], [13.224056, 0.0, 4.61214], [5.768564, 1.526, 4.61214], [14.879238, 0.0, 1.786392], [7.423746, 1.526, 1.786392], [3.434972, 0.0, 2.853588], [10.890465, 1.526, 2.853588]]}, "structure_after_relaxing_A": {"symbols": ["O", "O", "O", "O", "O", "O", "O", "O", "O", "O", "O", "O", "In", "Al", "In", "Al", "Al", "Al", "Al", "Al"], "cell": [[14.910985, 0.0, 0.0], [0.0, 3.052, 0.0], [3.455607, 0.0, 4.649466]], "positions": [[3.140539, -0.0, 1.09006], [11.064225, 1.526, 1.045733], [13.399101, -0.0, 0.914335], [5.806256, 1.526, 1.110097], [8.170877, 0.0, 1.382486], [15.718197, 1.526, 1.249967], [10.195715, -0.0, 3.26698], [2.648394, 1.526, 3.399498], [4.96749, 0.0, 3.735131], [12.560336, 1.526, 3.539369], [15.226053, 0.0, 3.559406], [7.302366, 1.526, 3.603732], [5.015416, -0.0, -0.037117], [12.720481, 1.526, -0.021477], [13.351175, 0.0, 4.686582], [5.646111, 1.526, 4.670943], [14.971688, -0.0, 1.760313], [7.370406, 1.526, 1.830348], [3.394903, 0.0, 2.889153], [10.996186, 1.526, 2.819118]]}}, {"material": "β-Al₁.₂₅In₀.₅Ga₀.₂₅O₃", "is_an_ordered_model_of_an_alloy": true, "strains_along_the_cell_vectors_in_the_plane_percent": [0.0, 0.0], "principal_strains_in_the_plane_percent": [-0.0, 0.0], "strain_along_the_growth_percent": 0.26, "mean_bonds_A": {"In–O": 2.137, "Al–O": 1.973, "Al–O in tetrahedra": 1.783, "Ga–O in tetrahedra": 1.824}, "electronic_permittivity_r2scan": 3.32, "share_of_exact_exchange": 0.301, "orbitals_of_the_edges_r2scan": {"valence": {"O 2p": 0.969, "Al 3p": 0.019}, "conduction": {"O 2s": 0.272, "O 2p": 0.116, "In 5s": 0.269, "In 5p": 0.021, "Al 3s": 0.171, "Al 3p": 0.009, "Ga 4s": 0.141}}, "gap_eV": {"r²SCAN": 3.268, "HSE06": 4.34, "dielectric-dependent hybrid": 5.588, "that hybrid with spin–orbit coupling": 5.589}, "structure_before_relaxing_A": {"symbols": ["O", "O", "O", "O", "O", "O", "O", "O", "O", "O", "O", "O", "In", "Al", "In", "Al", "Al", "Al", "Al", "Ga"], "cell": [[14.910985, 0.0, 0.0], [0.0, 3.052, 0.0], [3.428027, 0.0, 4.673569]], "positions": [[3.323482, 0.0, 1.014165], [10.778975, 1.526, 1.014165], [13.204838, 0.0, 1.028185], [5.749346, 1.526, 1.028185], [8.304276, 0.0, 1.238496], [15.759768, 1.526, 1.238496], [10.034736, 0.0, 3.435073], [2.579244, 1.526, 3.435073], [5.134173, 0.0, 3.645384], [12.589666, 1.526, 3.645384], [15.015529, 0.0, 3.659405], [7.560037, 1.526, 3.659405], [5.090303, 0.0, 0.028041], [12.545796, 1.526, 0.028041], [13.248709, 0.0, 4.645528], [5.793216, 1.526, 4.645528], [14.888787, 0.0, 1.799324], [7.433294, 1.526, 1.799324], [3.450225, 0.0, 2.874245], [10.905718, 1.526, 2.874245]]}, "structure_after_relaxing_A": {"symbols": ["O", "O", "O", "O", "O", "O", "O", "O", "O", "O", "O", "O", "In", "Al", "In", "Al", "Al", "Al", "Al", "Ga"], "cell": [[14.910985, 0.0, 0.0], [0.0, 3.052, 0.0], [3.456856, 0.0, 4.685647]], "positions": [[3.126755, 0.0, 1.108468], [11.070733, 1.526, 1.001926], [13.401462, -0.0, 0.90002], [5.794577, 1.526, 1.159229], [8.168546, 0.0, 1.376887], [15.710228, 1.526, 1.257693], [10.119675, -0.0, 3.342944], [2.660441, 1.526, 3.415926], [4.964763, 0.0, 3.773233], [12.658257, 1.526, 3.522263], [15.244, -0.0, 3.572921], [7.301443, 1.526, 3.64261], [4.990785, -0.0, 0.010569], [12.734263, 1.526, -0.047957], [13.363039, 0.0, 4.719857], [5.632019, 1.526, 4.708477], [14.962989, -0.0, 1.774624], [7.370699, 1.526, 1.864458], [3.399524, 0.0, 2.909567], [11.004213, 1.526, 2.842759]]}}], "superlattice": {"thicknesses_A": {"β-Al₁.₂₅In₀.₅Ga₀.₂₅O₃": 14.1, "β-Al₁.₅In₀.₅O₃": 13.9}, "atoms_held": [1, 4, 7, 10, 13, 16, 19, 22, 25, 28, 31, 34, 37, 40, 43, 46, 49, 52, 55, 58, 61, 64, 67, 70, 73, 76, 79, 82, 85, 88, 91, 94, 97, 100, 103, 106, 109, 112, 115, 118], "structure_before_relaxing_A": {"symbols": ["O", "O", "O", "O", "O", "O", "O", "O", "O", "O", "O", "O", "O", "O", "O", "O", "O", "O", "O", "O", "O", "O", "O", "O", "O", "O", "O", "O", "O", "O", "O", "O", "O", "O", "O", "O", "In", "In", "In", "Al", "Al", "Al", "In", "In", "In", "Al", "Al", "Al", "Al", "Al", "Al", "Al", "Al", "Al", "Al", "Al", "Al", "Ga", "Ga", "Ga", "O", "O", "O", "O", "O", "O", "O", "O", "O", "O", "O", "O", "O", "O", "O", "O", "O", "O", "O", "O", "O", "O", "O", "O", "O", "O", "O", "O", "O", "O", "O", "O", "O", "O", "O", "O", "In", "In", "In", "Al", "Al", "Al", "In", "In", "In", "Al", "Al", "Al", "Al", "Al", "Al", "Al", "Al", "Al", "Al", "Al", "Al", "Al", "Al", "Al"], "cell": [[14.910985, 0.0, 0.0], [0.0, 3.052, 0.0], [5.826404, 0.0, 28.005339]], "positions": [[3.126755, 0.0, 1.108468], [6.583611, 0.0, 5.794115], [10.040467, 0.0, 10.479762], [11.070733, 1.526, 1.001926], [14.527589, 1.526, 5.687573], [3.07346, 1.526, 10.37322], [13.401462, 0.0, 0.90002], [1.947333, 0.0, 5.585667], [5.404189, 0.0, 10.271314], [5.794577, 1.526, 1.159229], [9.251433, 1.526, 5.844876], [12.708289, 1.526, 10.530523], [8.168546, 0.0, 1.376887], [11.625402, 0.0, 6.062534], [15.082258, 0.0, 10.748181], [0.799243, 1.526, 1.257693], [4.256099, 1.526, 5.94334], [7.712955, 1.526, 10.628987], [10.119675, 0.0, 3.342944], [13.576531, 0.0, 8.028591], [17.033387, 0.0, 12.714238], [2.660441, 1.526, 3.415926], [6.117297, 1.526, 8.101573], [9.574153, 1.526, 12.78722], [4.964763, 0.0, 3.773233], [8.421619, 0.0, 8.45888], [11.878475, 0.0, 13.144527], [12.658257, 1.526, 3.522263], [16.115113, 1.526, 8.20791], [4.660984, 1.526, 12.893557], [15.244, 0.0, 3.572921], [3.789871, 0.0, 8.258568], [7.246727, 0.0, 12.944215], [7.301443, 1.526, 3.64261], [10.758299, 1.526, 8.328257], [14.215155, 1.526, 13.013904], [4.990785, 0.0, 0.010569], [8.447641, 0.0, 4.696216], [11.904497, 0.0, 9.381863], [18.560667, 1.526, 27.957382], [1.280134, 1.526, 4.63769], [4.73699, 1.526, 9.323337], [13.363039, 0.0, 4.719857], [16.819895, 0.0, 9.405504], [5.365766, 0.0, 14.091151], [5.632019, 1.526, 4.708477], [9.088875, 1.526, 9.394124], [12.545731, 1.526, 14.079771], [14.962989, 0.0, 1.774624], [3.50886, 0.0, 6.460271], [6.965716, 0.0, 11.145918], [7.370699, 1.526, 1.864458], [10.827555, 1.526, 6.550105], [14.284411, 1.526, 11.235752], [3.399524, 0.0, 2.909567], [6.85638, 0.0, 7.595214], [10.313236, 0.0, 12.280861], [11.004213, 1.526, 2.842759], [14.461069, 1.526, 7.528406], [3.00694, 1.526, 12.214053], [13.511107, 0.0, 15.147001], [16.966714, 0.0, 19.796467], [5.511336, 0.0, 24.445933], [6.523808, 1.526, 15.102674], [9.979415, 1.526, 19.75214], [13.435022, 1.526, 24.401606], [8.858684, 0.0, 14.971276], [12.314291, 0.0, 19.620742], [15.769898, 0.0, 24.270208], [16.176824, 1.526, 15.167038], [4.721446, 1.526, 19.816504], [8.177053, 1.526, 24.46597], [3.63046, 0.0, 15.439427], [7.086067, 0.0, 20.088893], [10.541674, 0.0, 24.738359], [11.17778, 1.526, 15.306908], [14.633387, 1.526, 19.956374], [18.088994, 1.526, 24.60584], [5.655298, 0.0, 17.323921], [9.110905, 0.0, 21.973387], [12.566512, 0.0, 26.622853], [13.018962, 1.526, 17.456439], [16.474569, 1.526, 22.105905], [19.930176, 1.526, 26.755371], [15.338058, 0.0, 17.792072], [18.793665, 0.0, 22.441538], [7.338287, 0.0, 27.091004], [8.019919, 1.526, 17.59631], [11.475526, 1.526, 22.245776], [14.931133, 1.526, 26.895242], [10.685636, 0.0, 17.616347], [14.141243, 0.0, 22.265813], [17.59685, 0.0, 26.915279], [17.672934, 1.526, 17.660673], [6.217556, 1.526, 22.310139], [9.673163, 1.526, 26.959605], [15.385984, 0.0, 14.019824], [3.930606, 0.0, 18.66929], [7.386213, 0.0, 23.318756], [8.180064, 1.526, 14.035464], [11.635671, 1.526, 18.68493], [15.091278, 1.526, 23.334396], [8.810758, 0.0, 18.743523], [12.266365, 0.0, 23.392989], [9.895568, 0.0, 0.037116], [16.016679, 1.526, 18.727884], [19.472286, 1.526, 23.37735], [2.190504, 1.526, 0.021477], [10.431271, 0.0, 15.817254], [13.886878, 0.0, 20.46672], [17.342485, 0.0, 25.116186], [17.740974, 1.526, 15.887289], [6.285596, 1.526, 20.536755], [9.741203, 1.526, 25.186221], [13.765471, 0.0, 16.946094], [17.221078, 0.0, 21.59556], [5.7657, 0.0, 26.245026], [6.455769, 1.526, 16.876059], [9.911376, 1.526, 21.525525], [13.366983, 1.526, 26.174991]]}, "structure_after_relaxing_A": {"symbols": ["O", "O", "O", "O", "O", "O", "O", "O", "O", "O", "O", "O", "O", "O", "O", "O", "O", "O", "O", "O", "O", "O", "O", "O", "O", "O", "O", "O", "O", "O", "O", "O", "O", "O", "O", "O", "In", "In", "In", "Al", "Al", "Al", "In", "In", "In", "Al", "Al", "Al", "Al", "Al", "Al", "Al", "Al", "Al", "Al", "Al", "Al", "Ga", "Ga", "Ga", "O", "O", "O", "O", "O", "O", "O", "O", "O", "O", "O", "O", "O", "O", "O", "O", "O", "O", "O", "O", "O", "O", "O", "O", "O", "O", "O", "O", "O", "O", "O", "O", "O", "O", "O", "O", "In", "In", "In", "Al", "Al", "Al", "In", "In", "In", "Al", "Al", "Al", "Al", "Al", "Al", "Al", "Al", "Al", "Al", "Al", "Al", "Al", "Al", "Al"], "cell": [[14.910985, 0.0, 0.0], [0.0, 3.052, 0.0], [5.826404, 0.0, 28.005339]], "positions": [[3.14466, 0.0, 1.108623], [6.583611, 0.0, 5.794115], [10.03748, -0.0, 10.478292], [11.052118, 1.526, 0.99358], [14.527589, 1.526, 5.687573], [3.077447, 1.526, 10.373453], [13.394529, 0.0, 0.910213], [1.947333, 0.0, 5.585667], [5.403514, 0.0, 10.274883], [5.819597, 1.526, 1.137212], [9.251433, 1.526, 5.844876], [12.705498, 1.526, 10.524208], [8.180102, 0.0, 1.403521], [11.625402, 0.0, 6.062534], [15.081798, -0.0, 10.742244], [0.802461, 1.526, 1.261781], [4.256099, 1.526, 5.94334], [7.712316, 1.526, 10.636101], [10.12752, 0.0, 3.355626], [13.576531, 0.0, 8.028591], [17.043397, -0.0, 12.704952], [2.661869, 1.526, 3.415765], [6.117297, 1.526, 8.101573], [9.568822, 1.526, 12.789938], [4.967215, -0.0, 3.772137], [8.421619, 0.0, 8.45888], [11.874111, -0.0, 13.133199], [12.657213, 1.526, 3.51596], [16.115113, 1.526, 8.20791], [4.67391, 1.526, 12.91332], [15.244318, 0.0, 3.574478], [3.789871, 0.0, 8.258568], [7.246999, 0.0, 12.957138], [7.297811, 1.526, 3.648827], [10.758299, 1.526, 8.328257], [14.208562, 1.526, 12.997725], [5.022182, -0.0, -0.009586], [8.447641, 0.0, 4.696216], [11.902253, -0.0, 9.376465], [18.549089, 1.526, 27.97244], [1.280134, 1.526, 4.63769], [4.73668, 1.526, 9.32169], [13.360093, -0.0, 4.714889], [16.819895, 0.0, 9.405504], [5.384944, 0.0, 14.113864], [5.63375, 1.526, 4.708656], [9.088875, 1.526, 9.394124], [12.545818, 1.526, 14.062398], [14.962262, 0.0, 1.776904], [3.50886, 0.0, 6.460271], [6.963209, 0.0, 11.152269], [7.383027, 1.526, 1.871887], [10.827555, 1.526, 6.550105], [14.282612, 1.526, 11.221154], [3.403008, -0.0, 2.90897], [6.85638, 0.0, 7.595214], [10.30573, -0.0, 12.277313], [11.000235, 1.526, 2.834717], [14.461069, 1.526, 7.528406], [3.025838, 1.526, 12.21488], [13.494966, 0.0, 15.147192], [16.966714, 0.0, 19.796467], [5.514573, 0.0, 24.447377], [6.541921, 1.526, 15.10992], [9.979415, 1.526, 19.75214], [13.42966, 1.526, 24.401521], [8.864902, -0.0, 14.960656], [12.314291, 0.0, 19.620742], [15.769021, -0.0, 24.267295], [16.156552, 1.526, 15.187433], [4.721446, 1.526, 19.816504], [8.180178, 1.526, 24.472895], [3.62319, -0.0, 15.412572], [7.086067, 0.0, 20.088893], [10.541432, 0.0, 24.742713], [11.174962, 1.526, 15.302263], [14.633387, 1.526, 19.956374], [18.089209, 1.526, 24.59831], [5.650904, -0.0, 17.314993], [9.110905, 0.0, 21.973387], [12.554708, 0.0, 26.628492], [13.017662, 1.526, 17.456647], [16.474569, 1.526, 22.105905], [19.936817, 1.526, 26.752346], [15.33685, 0.0, 17.792799], [18.793665, 0.0, 22.441538], [7.344825, 0.0, 27.102052], [8.019896, 1.526, 17.602806], [11.475526, 1.526, 22.245776], [14.917225, 1.526, 26.876901], [10.684935, -0.0, 17.614609], [14.141243, 0.0, 22.265813], [17.597216, -0.0, 26.901658], [17.677979, 1.526, 17.653822], [6.217556, 1.526, 22.310139], [9.681738, 1.526, 26.976185], [15.356069, 0.0, 14.040876], [3.930606, 0.0, 18.66929], [7.388421, 0.0, 23.324924], [8.192634, 1.526, 14.019116], [11.635671, 1.526, 18.68493], [15.091063, 1.526, 23.335845], [8.813126, 0.0, 18.747976], [12.266365, 0.0, 23.392989], [9.877887, -0.0, 0.012897], [16.015204, 1.526, 18.727605], [19.472286, 1.526, 23.37735], [2.191655, 1.526, 0.038924], [10.431623, -0.0, 15.814574], [13.886878, 0.0, 20.46672], [17.344419, -0.0, 25.108872], [17.732633, 1.526, 15.879401], [6.285596, 1.526, 20.536755], [9.743652, 1.526, 25.201037], [13.762665, 0.0, 16.947346], [17.221078, 0.0, 21.59556], [5.775051, 0.0, 26.248594], [6.459356, 1.526, 16.881908], [9.911376, 1.526, 21.525525], [13.347991, 1.526, 26.173958]]}}, "run_times": ["r²SCAN relaxation of a strained layer in the DFT code, 2 runs (20 atoms): 30 to 60 s each on 16 vCPUs (Intel Xeon).", "r²SCAN bands and permittivity of a strained layer in the DFT code, 2 runs (20 atoms): 30 to 42 s each on 16 vCPUs (AMD EPYC).", "r²SCAN, HSE06, dielectric-dependent hybrid and spin–orbit levels of a strained layer in the DFT code, 2 runs (20 atoms): 36 to 50 s each on 16 vCPUs (AMD EPYC, Intel Xeon).", "r²SCAN relaxation of the superlattice (120 atoms): 44 s on 16 vCPUs (AMD EPYC)."]}